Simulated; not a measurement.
{"formula": "YAuSnTe3", "space_group": "Cmcm", "property": "optical response and colour of a metal", "method": {"name": "r²SCAN+rVV10", "program": "dft", "known_error": "In our tests on 21 metals, its reflectance near 633 nm missed the measured one by 4 percentage points in the median, but by 19 to 28 in copper, TiN and AuAl₂, and in an earlier test by 38 in VN."}, "notes": ["The spectrum is that of independent particles, without local fields or spin–orbit coupling. The free electrons' damping isn't calculated, but taken as 0.1 eV. The transitions between bands are smeared by 0.1 eV, and their lifetimes, which would smooth peaks and dips, are left out.", "A reflectance is a flat surface's at normal incidence, and the colour is that of its mirror reflection in daylight. They and ε are means over polarisations. The film is free-standing and has that mean ε, and the sunlight is AM1.5G. The sphere is far smaller than the wavelength, and a value for a range is a mean over photon energy."], "caution": "Some of these results are doubtful; see the notes after them.", "structure": {"cell": {"a": 4.255, "b": 14.623, "c": 11.077}, "sites": [["Y", "4a", 0, 0, 0], ["Au", "4c", 0, 0.4718, 0.25], ["Sn", "4c", 0, 0.7773, 0.25], ["Te", "4c", 0, 0.0961, 0.25], ["Te", "8f", 0, 0.3517, 0.0569]], "relaxed_in": "r²SCAN+rVV10", "starting_structure": "a calculated one from the Open Quantum Materials Database"}, "values": {"unscreened_plasma_energy_of_free_electrons_eV": null, "polarisation_of_plasmon_and_onset": "none, as they are those of the mean ε", "lowest_plasmon_eV": null, "interband_onset_eV": 0.97, "reflectance_percent": {"450 nm": 55, "550 nm": 52, "633 nm": 49, "650 nm": 49}, "permittivity_at_633_nm": {"ε1": 22, "ε2": 19}, "interband_ε2": {"0.5 eV": 0.0, "0.75 eV": 0.01, "1 eV": 1.3, "1.25 eV": 5.4, "1.5 eV": 11, "2 eV": 20, "3 eV": 21, "5 eV": 6.7}, "colour_CIELAB": {"L*": 77, "a*": 0, "b*": -3, "C*": 3}, "sunlight_absorbed_by_an_opaque_piece_percent": 52, "daylight_through_a_10_nm_film_percent": 17, "width_of_hyperbolic_range_eV": 0.0, "absorption_of_a_small_sphere_in_water_um2_per_um3": {"400 to 700 nm": 7.9, "700 to 1350 nm": 1.3}, "mean_interband_ε2_from_800_to_2500_nm": 3.3}, "ground_state": {"method": "r²SCAN+rVV10", "program": "dft", "energy_above_hull_meV_per_atom": 67, "magnetic_order": "none"}, "notes_on_the_results": {"notes": ["In this method it is a semimetal, whose few free carriers depend on how the Fermi level is smeared. Their plasma energy comes out about 0.2 eV, which is too rough to count as a value, and the plasmon gets none either.", "Up to 8 eV, the mean ε₂ of the transitions between bands has a local peak of 25 at 2.7 eV. It first reaches 1 at 0.97 eV.", "At 633 nm, depending on the polarisation, it reflects 53% along a, 51% along b and 44% along c, a contrast of 8 points by the unrounded values.", "The absorption of a small sphere of it in water has no strong, clear peak between 0.5 and 5 eV, but rises to 75 μm² per μm³ by 5 eV. The sphere's plasmon needs ε₁ near −3.5 and a small ε₂.", "From 2.70 eV to 3.31 eV, ε₁ is negative for one polarisation and positive for another, and that is the widest of several such stretches. But to count as hyperbolic it has to be larger in size than ε₂ in both, and no such range is 0.05 eV wide. Within that stretch it comes nearest at 2.96 eV, where ε is −3.9 + 21i along a, −1.2 + 22i along b and 7.3 + 21i along c.", "The remaining notes are on the crystal's structure and ground state.", "The ground state's bands, in r²SCAN+rVV10, touch or overlap only slightly, and that functional can close a real gap."]}, "run_times": {"this_property": ["r²SCAN+rVV10 single point with independent-particle optics (12 atoms, 160 k-points, 40-point k-mesh for the optics, 196 bands, k·p interpolation between the k-points): 38 s on 16 vCPUs (AMD EPYC)."]}}